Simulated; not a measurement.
{"formula": "Ba2Mg6In", "space_group": "C2/m", "property": "relaxed structure and formation energy", "method": {"name": "r²SCAN", "program": "dft", "known_error": "On alloys and other crystals with few anions or none in our tests, it missed measured formation enthalpies by 0.05 eV per atom and volumes by 1.5% on average. Its competing phases and elements may have used any of our builds. Put on one zero, their energies agreed within 0.13 meV per atom in nine of ten, but about one magnetic run in fifty ended in another state."}, "notes": ["A learned potential took the relaxation's first steps, and DFT finished it. No distortion of lower symmetry was looked for, except any that an order of spins or orbitals brings, so the crystal may be unstable against one.", "The hull is built from a list of measured and predicted phases of these elements, in the same method. Most of those were relaxed by a learned potential and then loosely by DFT, which in a few left the potential's cell as it was.", "The states at the Fermi level are averaged over about 0.1 eV.", "A label such as Mg1 counts that element's sites, in the structure's order.", "The formation energy is relative to bcc Ba, hcp Mg and tetragonal In.", "Our list of phases has no other structure of this formula, so none was compared."], "structure": {"cell": {"a": 10.727, "b": 6.942, "c": 7.405, "beta": 96.68}, "sites": [["Ba", "4i", 0.3414, 0, 0.1161], ["Mg", "4i", 0.1295, 0, 0.6769], ["Mg", "8j", 0.1152, 0.2735, 0.3676], ["In", "2a", 0, 0, 0]], "relaxed_in": "r²SCAN", "before_relaxation": {"source": "a calculated one from the Alexandria database", "space_group": "C2/m", "cell": {"a": 10.993, "b": 7.032, "c": 7.197, "beta": 96.98}, "sites": [["Ba", "4i", 0.3392, 0, 0.1264], ["Mg", "4i", 0.1339, 0, 0.6726], ["Mg", "8j", 0.1125, 0.2769, 0.3608], ["In", "2a", 0, 0, 0]]}}, "values": {"formation_energy_eV_per_atom": -0.13, "energy_above_hull_meV_per_atom": 68, "cohesive_energy_eV_per_atom": 1.99, "band_gap_eV": 0.0, "states_at_fermi_level_per_eV_per_atom": 0.53, "unenhanced_sommerfeld_coefficient_mJ_per_K2_per_mol_of_atoms": 1.24, "density_g_per_cm3": 3.25, "volume_Å3_per_atom": 30.43, "magnetic_order": "none", "dimensions_of_bonding": 3, "is_polar": false, "nearest_neighbours_Å": {"Mg–In": 2.9, "Mg–Mg": 2.97, "Ba–Mg": 3.65}, "neighbours": {"Ba": "11 Mg at 3.65 to 4.11 Å, 3 In (1 at 3.66 and 2 at 4.00 Å) and 3 Ba (1 at 3.99 and 2 at 4.25 Å)", "Mg1": "1 In at 2.90 Å, 7 Mg at 2.97 to 3.59 Å and 3 Ba (1 at 3.74 and 2 at 3.79 Å)", "Mg2": "6 Mg at 2.97 to 3.33 Å, 1 In at 3.43 Å and 4 Ba at 3.65 to 4.11 Å [1 more Mg at 3.80 Å]", "In": "6 Mg (2 at 2.90 and 4 at 3.43 Å, the nearest two 180° apart) and 6 Ba (2 at 3.66 and 4 at 4.00 Å) [icosahedron]"}, "lowest_mixture_of_other_formulas": [{"formula": "Ba6Mg23", "space_group": "Fm-3m", "share_of_atoms": 0.403, "formation_energy_eV_per_atom": -0.084, "structure_is_from": "the Materials Project"}, {"formula": "BaMgIn", "space_group": "P4/nmm", "share_of_atoms": 0.333, "formation_energy_eV_per_atom": -0.439, "structure_is_from": "Alexandria"}, {"formula": "Ba2Mg17", "space_group": "R-3m", "share_of_atoms": 0.264, "formation_energy_eV_per_atom": -0.068, "structure_is_from": "the Materials Project"}], "energy_above_that_mixture_meV_per_atom": 68}, "notes_on_the_results": {"notes": ["No moments survive from a start with parallel spins."]}, "run_times": {"relaxation_and_ground_state": ["The learned potential PET-MAD, first guess at the structure, which DFT may not use (9 atoms): 12 s on 4 vCPUs (AMD EPYC).", "r²SCAN single point, 2 runs (9 atoms): 12 s (128 k-points, light settings) and 16 s (36 k-points, spin-polarised) on 4 vCPUs (AMD EPYC).", "r²SCAN single point, 2 runs (9 atoms): 8 s (128 k-points, spin-polarised, light settings) and 9 s (384 k-points) on 16 vCPUs (AMD EPYC).", "r²SCAN relaxation (9 atoms, 144 k-points, 5 steps): 10 s on 16 vCPUs (AMD EPYC).", "r²SCAN single point with band energies (9 atoms, 180 k-points, bands at 231 k-points): 12 s on 16 vCPUs (AMD EPYC).", "Together these used 13 vCPU-minutes."]}}